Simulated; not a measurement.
{"formula": "GeV4S8", "space_group": "I-4m2", "property": "magnetic ordering temperature, exchange couplings and magnons", "method": {"name": "r²SCAN linear response, with a classical Monte Carlo", "program": "The DFT code and UppASD 6.0.2", "known_error": "On insulators it came within a fifth of the measured ordering temperature for 10 of 16 in our first test, but within a quarter for only 3 of 11 in a second, where it gave 0.5 to 5 times the measured one."}, "notes": ["These values belong to the calculated collinear order, which may well not be the real one, and another order would have others.", "The spins are turned slightly, with all the electrons free to relax, and the energy is mapped on E = −Σ J e·e over pairs of unit vectors, so a positive J favours parallel spins.", "The response is on a k-mesh of 75 points, with 272 empty bands and a smearing of 0.05 eV.", "The model leaves out anisotropy, which can hold a collinear order against a small gain.", "The Curie–Weiss temperature is much rougher than an ordering temperature, and can have the wrong sign where couplings compete.", "A coupling's neighbours are the number of such pairs that an atom of its first site has, on average.", "With the same couplings, quantum spins S would have mean-field and Curie–Weiss temperatures (S + 1)/S times as large as these classical ones.", "The remaining notes are on the crystal's structure and ground state.", "r²SCAN can choose the wrong magnetic order, or give one to a crystal that really has none."], "caution": "Some of these results are doubtful; see the notes after them.", "values": {"neel_temperature_K": null, "mean_field_temperature_K": null, "curie_weiss_temperature_K": 354, "model_keeps_the_order": false, "magnon_bandwidth_meV": null, "mean_spins_with_what_they_induce_μB": {"V": 1.55}, "chief_couplings": [{"pair": "V–V", "distance_Å": 2.97, "neighbours": 1, "spins": "parallel", "J_meV": 101.7}, {"pair": "V–V", "distance_Å": 2.97, "neighbours": 1, "spins": "opposed", "J_meV": -12.7}, {"pair": "V–V", "distance_Å": 3.0, "neighbours": 1, "spins": "opposed", "J_meV": -12.8}, {"pair": "V–V", "distance_Å": 3.95, "neighbours": 2, "spins": "parallel", "J_meV": 3.1}, {"pair": "V–V", "distance_Å": 3.95, "neighbours": 1, "spins": "parallel", "J_meV": 0.3}, {"pair": "V–V", "distance_Å": 6.01, "neighbours": 4, "spins": "parallel", "J_meV": 1.7}, {"pair": "V–V", "distance_Å": 6.01, "neighbours": 2, "spins": "opposed", "J_meV": 0.8}, {"pair": "V–V", "distance_Å": 6.01, "neighbours": 2, "spins": "opposed", "J_meV": -0.2}]}, "measured": ["The measured Weiss temperature is −73 K, fitted from 250 to 400 K, from the magnetic susceptibility, on a single crystal (Widmann et al., arXiv:1610.05244, 2016).", "Another published value of the Weiss temperature is −44 K, fitted from 40 to 300 K, from the magnetic susceptibility, on a polycrystal (Warren et al., arXiv:1701.05539, 2017).", "A measured Weiss temperature is the intercept of a fit, and depends on the range that is fitted and on the crystal field as well as on the exchange.", "Measured on GeV4S8 (F-43m): Curie-Weiss temperature -73 K (fitted from 250 to 400 K, from the magnetic susceptibility, on a single crystal)."], "structure": {"cell": {"a": 6.941, "c": 9.751}, "sites": [["Ge", "2a", 0, 0, 0], ["V", "8i", 0.2163, 0, 0.3938], ["S", "8i", 0.252, 0, 0.6262], ["S", "8i", 0.2683, 0, 0.1338]], "relaxed_in": "r²SCAN", "starting_structure": "a calculated one from the Materials Project"}, "ground_state": {"method": "r²SCAN", "program": "dft", "energy_above_hull_meV_per_atom": 4, "magnetic_order": "antiferromagnetic"}, "notes_on_the_results": {"notes": ["With all its spins parallel, the crystal lies 41 meV per spin above this order in r²SCAN, which is far more than in the model. So its spins don't follow the model, and none of these values can be relied on.", "In this calculation it is an insulator. That is judged on a k-mesh, between whose points so narrow a gap may close.", "All of one atom's couplings add up to: V +135 meV. In such a sum each counts as positive where it favours this order. The model fades them out between 7 and 14 Å, and each sum is of the faded ones, though the chief couplings are given whole. Pairs that the crystal's symmetry relates have different couplings in this order, which no Heisenberg model on a rigid lattice would give. One cause may be that the order strains the cell, so that the pairs' lengths differ from those listed by up to 0.04 Å. The couplings are therefore averaged for all but the magnons, and then add up to: V +14.5 meV. In the model, parallel spins lie 39 meV per spin below this order, with the structure held.", "Cooled in UppASD, the model ends in another collinear order, 39 meV per spin below this order. That gain is 84.1% of the cooled state's energy. In that state the V–V pairs at 2.97 Å that are opposed in this order have a mean cosine of +1.00, and the V–V pairs at 3.00 Å that are opposed in this order have a mean cosine of +1.00.", "In a classical Monte Carlo (UppASD) the cooled state orders at 146 K, against 354 K in mean field. Since that state isn't the collinear order that was calculated, neither of its temperatures is given as a value. Couplings from small turns may not hold so far from the calculated order, so they suggest only that turning some spins would lower it.", "The remaining notes are on the crystal's structure and ground state.", "The crystal's structure is within 0.1 Å of space group F-43m.", "The crystal's relaxation began in space group Imm2 with 13 atoms in the primitive cell, and ended within 0.03 Å of the higher symmetry of space group I-4m2.", "In its magnetic order, a distortion strains the crystal by up to 0.7% and shifts atoms by up to 0.03 Å, which is averaged out in the structure that is given.", "Calculated moments can open a gap as narrow as this crystal's in one that is really a metal, as r²SCAN's do in TaSe₂, though a real gap may also be wider."]}, "run_times": {"this_property": ["r²SCAN single point (26 atoms, 32 k-points, spin-polarised, light settings): 6 s on 16 vCPUs (AMD EPYC).", "r²SCAN single point with exchange couplings (26 atoms, 75 k-points, spin-polarised): 20 min on 16 vCPUs (AMD EPYC).", "UppASD, classical Heisenberg Monte Carlo temperature scan with the model's ground state and spin waves (8 spins and 816 couplings per cell, supercells of some thousands of spins): 33 s on 16 vCPUs (AMD EPYC).", "Together these used 5.4 vCPU-hours."]}}